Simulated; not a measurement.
{"material": "amorphous Al₅₁Si₄₉ oxide", "family": "silicate glasses and oxynitrides", "design": {"base": "Al", "second": "Si", "second_percent": 49, "third": null, "third_percent": 0, "fourth": null, "fourth_percent": 0, "nitrogen": 0}, "nominal_atomic_percent": {"Al": 18.58, "O": 63.57, "Si": 17.85}, "method": "The learned potential PET-MAD-S 1.6 cooled 6 melts of about 97 atoms (starting temperature 3500 to 4400 K) at 77 to 96 K/ps, with its pressure corrected to DFT's, to 45% of their starting temperature, and then to 300 K in a few ps. r²SCAN+rVV10 then relaxed each glass's atoms and volume at 0 K. Springs kept the hot anions from pairing. So fast a quench leaves more disorder than a real glass has, and the composition may really crystallise or unmix. VASP then calculated the cells in r²SCAN+rVV10 at one k-point, without spin. A cell counts as relaxed if no force is over 0.15 eV/Å. A learned potential proposes how the ions follow a strain or a field, and directions in which it slides are pinned. That can leave one cell's modulus a fifth too high. The moduli are Voigt's averages, an upper bound. Neighbours are counted within 1.32 times the cation's usual distance to its three nearest anions, and their means are over the cations. The mean bond length averages each kind of bond's median. The formation energy is from the elements' crystals and molecules, whose runs had their own cutoff and k-meshes, with no correction. The electrons' responses are plain r²SCAN's. The spectrum is of independent electrons on a finer mesh, with the empty bands raised by HSE06's shift. Tauc's line is fitted where α is 30,000 to 200,000 per cm, and no gap is given where it ends well below the cells' lowest transitions. The index is at 633 nm, from ε∞ in a finite field, with that spectrum's dispersion.", "check_against_measurements": {"summary": "Against measurements on dense films and bulk glasses of oxides and oxynitrides, this method's mean error, and its root-mean-square error in a change, were: density 1% low and 5% (45 cases); Young's modulus 18% low and 21% (29 cases); index 1% high and 3% (34 cases); dielectric constant κ 3% low and 37% (76 cases); Tauc gap 13% low and 23% (31 cases, and 1 with no value). Over amorphous materials of all sorts, they were 1% high and 2% for 50 bond lengths, and 1% high and 13% for 53 coordination numbers. No formation energy or thermal conductivity was compared.", "properties": {"density": {"bar": "met", "least_change_taken_as_resolved": "12%"}, "Young's modulus": {"bar": "missed, with an error in a change of 21% (23% among films), against a bar of 11% and 64% for predicting no change", "least_change_taken_as_resolved": "26%"}, "refractive index": {"bar": "missed, with an error in a change of 4.1% among films, against a bar of 3.5% and 19% for predicting no change", "least_change_taken_as_resolved": "7%"}, "dielectric constant κ": {"bar": "missed, with an error in a change of 37% (45% among films), against a bar of 15% and 90% for predicting no change", "least_change_taken_as_resolved": "45%"}, "Tauc gap": {"bar": "missed, with an error in a change of 23%, against a bar of 9% and 39% for predicting no change", "least_change_taken_as_resolved": "26%"}, "mean bond length": {"bar": "missed, with an error in a change of 2.7% among films, against a bar of 2% and 22% for predicting no change", "least_change_taken_as_resolved": "4%"}, "mean coordination number": {"bar": "missed, with an error in a change of 13% (15% among films), against a bar of 10% and 69% for predicting no change", "least_change_taken_as_resolved": "17%"}}}, "density_g_per_cm3": {"mean": 2.629, "standard_error": 0.043, "cells": 6}, "youngs_modulus_gpa": {"mean": 90.91, "standard_error": 4.167, "cells": 6}, "refractive_index": {"mean": 1.57, "standard_error": 0.009, "cells": 4}, "static_dielectric_constant": {"mean": 6.156, "standard_error": 0.138, "cells": 4}, "tauc_gap_ev": {"mean": 6.334, "standard_error": 0.036, "cells": 4}, "mean_coordination": {"mean": 4.189, "standard_error": 0.032, "cells": 6}, "mean_bond_length_angstrom": {"mean": 1.716, "standard_error": 0.002, "cells": 6}, "formation_energy_ev_per_atom": {"mean": -3.044, "standard_error": 0.005, "cells": 6}, "reuss_lower_bound_on_youngs_modulus_gpa": 79.038, "neighbours": {"Al": {"O": {"number": 4.343, "median_distance_angstrom": 1.801}}, "O": {"Al": {"number": 1.268, "median_distance_angstrom": 1.801}, "Si": {"number": 1.132, "median_distance_angstrom": 1.62}}, "Si": {"O": {"number": 4.029, "median_distance_angstrom": 1.62}}}, "spectrum": {"note": "Near and below the gap it includes the defect states that so fast a quench leaves.", "photon_energy_ev": [5.3, 5.8, 6.3, 6.8, 7.3, 7.8, 8.3, 8.8, 9.3], "epsilon_2": [0.0, 0.004, 0.021, 0.055, 0.134, 0.285, 0.456, 0.652, 0.838]}, "notes_on_the_results": {"remarks": ["HSE06's highest filled and lowest empty levels at Γ, which may be a defect's, lie 5.62, 5.81, 5.95, 5.56 eV apart in the cells. It puts the six levels on each side of the gap 1.17 eV further apart, on average, than r²SCAN does.", "Tauc's line is fitted to the cells' mean r²SCAN spectrum of independent electrons, raised by that much, where α is 30,000 to 200,000 cm⁻¹. α first reaches 10,000 cm⁻¹ at 6.75 eV and 100,000 cm⁻¹ at 8.30 eV.", "The cells' own indices are 1.550, 1.575, 1.591, 1.563, and those cells' mean density is 2.678 g/cm³."]}, "run_times": ["melt and quench on the learned potential PET-MAD-S 1.6, 2 runs (99 atoms): 3,460 to 3,721 s each on 4 vCPUs (Intel Xeon).", "r²SCAN+rVV10 relaxation in VASP, 6 runs (96 to 99 atoms): 230 to 810 s each on 16 vCPUs (AMD EPYC, Intel Xeon).", "r²SCAN response to a field in VASP, 4 runs (96 to 99 atoms): 563 to 1,043 s each on 16 vCPUs (AMD EPYC, Intel Xeon).", "r²SCAN+rVV10 force constants in VASP, 4 runs (96 to 99 atoms): 433 to 552 s each on 16 vCPUs (AMD EPYC, Intel Xeon).", "r²SCAN+rVV10 elastic constants in VASP, 6 runs (96 to 99 atoms): 531 to 950 s each on 16 vCPUs (AMD EPYC, Intel Xeon).", "HSE06 levels in VASP, 4 runs (96 to 99 atoms): 93 to 117 s each on 16 vCPUs (AMD EPYC, Intel Xeon).", "r²SCAN optical spectrum in VASP, 4 runs (96 to 99 atoms): 354 to 503 s each on 16 vCPUs (AMD EPYC, Intel Xeon).", "melt and quench on the learned potential PET-MAD-S 1.6 (with VASP's single points, to correct its pressure), 4 runs (96 atoms): 4,427 to 5,344 s each on 4 vCPUs (AMD EPYC, Intel Xeon)."]}